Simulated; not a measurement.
{"formula": "MnPd4Pt2", "space_group": "P1", "property": "Bader charges", "method": {"name": "r²SCAN, with Bader's analysis of the density", "program": "our DFT code", "known_error": "In our tests on over 100 crystals, our DFT code's and VASP's mean charges of an element differed by 0.01 e in the median, and by about 0.3 e at most, in perchlorates, where our DFT code's match a calculation with all the electrons."}, "notes": ["Sites are numbered by element in the order of the structure's list, and are given only where an element's atoms differ by 0.05 e or more.", "A Bader charge is not an oxidation state: in a salt it's usually smaller, and in an alloy it also counts how the atoms share the space.", "Our own script averages the atoms' charges, and gives any maximum of the density on a bond between two like atoms of a non-metal or metalloid to those atoms.", "Electrons between the atoms, as in an electride, count as an atom's unless the density has a maximum there.", "The values leave out spin–orbit coupling.", "The remaining notes are on the crystal's structure and ground state.", "r²SCAN can give a metal moments that are too large, or that the real one lacks, and can choose the wrong order."], "values": {"mean_charges_e": {"Mn": 1.03, "Pd": -0.1, "Pt": -0.31}, "charges_of_unlike_sites_e": {"Pd1": -0.07, "Pd2": -0.1, "Pd3": -0.12, "Pd4": -0.14, "Pd5": -0.1, "Pd6": -0.05, "Pd7": -0.16, "Pd8": -0.09, "Pt1": -0.3, "Pt2": -0.35, "Pt3": -0.25, "Pt4": -0.34}, "mean_basin_volumes_Å3": {"Mn": 10.4, "Pd": 15.2, "Pt": 17.0}}, "structure": {"cell": {"a": 5.324, "b": 6.594, "c": 7.192, "alpha": 63.71, "beta": 69.78, "gamma": 74.31}, "sites": [["Mn", "1a", 0, 0, 0], ["Mn", "1a", 0.3846, 0.5288, 0.5972], ["Pd", "1a", 0.1487, 0.5743, 0.2875], ["Pd", "1a", 0.2406, 0.9544, 0.3078], ["Pd", "1a", 0.2936, 0.1395, 0.5748], ["Pd", "1a", 0.5165, 0.099, 0.8842], ["Pd", "1a", 0.717, 0.8617, 0.4228], ["Pd", "1a", 0.8087, 0.2422, 0.4557], ["Pd", "1a", 0.8705, 0.4276, 0.7097], ["Pd", "1a", 0.9525, 0.8166, 0.7353], ["Pt", "1a", 0.094, 0.3881, 0.022], ["Pt", "1a", 0.4277, 0.7136, 0.8606], ["Pt", "1a", 0.5803, 0.2888, 0.1356], ["Pt", "1a", 0.6694, 0.6651, 0.1731]], "relaxed_in": "r²SCAN", "starting_structure": "a calculated one from the Alexandria database"}, "ground_state": {"method": "r²SCAN", "program": "our DFT code", "energy_above_hull_meV_per_atom": 54, "magnetic_order": "antiferromagnetic"}, "run_times": {"this_property": ["Our DFT code, r²SCAN single point with Bader charges (28 atoms, 240 k-points, spin-polarised): 16 min on 16 vCPUs (Intel Xeon)."]}}